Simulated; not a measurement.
{"formula": "Ca3GeO", "space_group": "Pm-3m", "property": "Seebeck coefficient against doping and temperature", "of": {"carriers": "electrons"}, "method": {"name": "Boltzmann equation at a constant relaxation time, on r²SCAN's bands with spin–orbit coupling", "program": "The DFT code and BoltzTraP2 26.3.1", "known_error": "In our tests on 18 doped crystals with gaps under 1 eV in r²SCAN, it missed 76 measured coefficients by 24 μV/K in the median, and nine in ten by under 100."}, "notes": ["BoltzTraP2 interpolated the bands from 83 k-points that symmetry leaves distinct, and misses further points near the edges by about 1 meV.", "Each mass is that of one parabolic band with as many electrons and the same conductivity or Seebeck coefficient. Those are of the electrons alone, and count the undoped crystal's own among them.", "While one sign of carrier conducts, the coefficient depends on how the relaxation time changes with energy, and not on its length. The second set of values has scattering in proportion to the density of states, which in doped crystals missed measurements by more, nearly always falling short, and sometimes had the wrong sign.", "The highest power factor is sought among the dopings of 10¹⁷ to 10²¹ per cm³ that give the coefficient the carriers' own sign, and leave the Fermi level within 0.5 eV of the gap.", "Doping only moves the Fermi level in the static crystal's bands, which is crude at 10²¹ per cm³. Phonon drag and polarons are left out, and whether the crystal can be so doped or so heated isn't calculated.", "The remaining notes are on the crystal's structure and ground state.", "A measured crystal that otherwise matches it is reported with a distortion to a lower symmetry, which the calculated one lacks."], "caution": "Some of these results are doubtful; see the notes after them.", "structure": {"cell": {"a": 4.704}, "sites": [["Ca", "3c", 0, 0.5, 0.5], ["Ge", "1a", 0, 0, 0], ["O", "1b", 0.5, 0.5, 0.5]], "relaxed_in": "r²SCAN", "starting_structure": "a calculated one from the Materials Project"}, "values": {"net_doping_per_cm3": [1e+18, 1e+19, 1e+20, 1e+21], "seebeck_coefficient_microvolt_per_K": {"300 K": [-317, -150, -55, null], "600 K": [-68, -223, -106, null], "900 K": [18, -109, -148, null]}, "seebeck_coefficient_with_scattering_by_density_of_states_microvolt_per_K": {"300 K": [-245, -81, -9, null], "600 K": [7, -130, -31, null], "900 K": [40, -29, -57, null]}, "conductivity_over_relaxation_time_1e18_per_ohm_m_s": {"300 K": [0.24, 2.0, 11, null], "600 K": [0.6, 1.6, 10, null], "900 K": [2.0, 2.2, 9.2, null]}, "undoped_seebeck_coefficient_microvolt_per_K": {"300 K": -23, "600 K": 14, "900 K": 34}, "undoped_seebeck_coefficient_with_scattering_by_density_of_states_microvolt_per_K": {"300 K": 90, "600 K": 59, "900 K": 48}, "undoped_conductivity_over_relaxation_time_1e18_per_ohm_m_s": {"300 K": 0.035, "600 K": 0.58, "900 K": 2.0}, "undoped_carriers_of_each_sign_per_cm3": {"300 K": 7.3e+16, "600 K": 1.7e+18, "900 K": 7.5e+18}, "fermi_level_above_the_conduction_band_bottom_eV": {"300 K": [-0.03, 0.04, 0.19, null], "600 K": [-0.09, -0.01, 0.16, null], "900 K": [-0.11, -0.06, 0.13, null]}, "conductivity_mass_in_electron_masses": {"300 K": [0.12, 0.14, 0.25, null], "600 K": [0.18, 0.19, 0.27, null], "900 K": [0.24, 0.25, 0.31, null]}, "seebeck_mass_in_electron_masses": {"300 K": [0.26, 0.28, 0.4, null], "600 K": [0.33, 0.34, 0.42, null], "900 K": [0.39, 0.39, 0.45, null]}, "highest_power_factor_over_relaxation_time_1e10_W_per_m_K2_s": {"300 K": 4.5, "600 K": 12, "900 K": 21}, "doping_at_that_power_factor_per_cm3": {"300 K": 1e+19, "600 K": 6e+19, "900 K": 2e+20}, "seebeck_coefficient_at_that_power_factor_microvolt_per_K": {"300 K": -143, "600 K": -134, "900 K": -123}, "gap_of_these_bands_eV": 0.19}, "ground_state": {"method": "r²SCAN", "program": "dft", "energy_above_hull_meV_per_atom": 0, "magnetic_order": "none"}, "notes_on_the_results": {"notes": ["The undoped crystal's own electrons and holes change the coefficient by 10 μV/K or more up to 10¹⁹ per cm³ at 600 K and up to 10¹⁹ at 900 K, and the second set's often at heavier doping and lower temperature too. Those values, of which some even have their sign reversed, hang on the gap, and on giving electrons and holes the same relaxation time. r²SCAN usually makes a gap too narrow. HSE06 gives these bands a gap of 0.44 eV.", "The bands have a gap of 0.19 eV, against a gap of 0.24 eV without spin–orbit coupling.", "Within 0.3 eV of their bottom, the conduction bands have minima at Γ (one valley, shared by 2 bands).", "The undoped values hang on the gap, and the coefficient above all on the assumption that electrons and holes have the same relaxation time. At 300 K the two sets disagree even in its sign, so the bands alone don't settle it. At 300 K they hold only for a perfect crystal, since a real one's defects can outnumber so few carriers.", "A null Seebeck coefficient at one doping is where the Fermi level would lie over 0.5 eV beyond the gap, which wasn't calculated.", "The remaining notes are on the crystal's structure and ground state.", "In r²SCAN, a gap as narrow as this crystal's is often half the real one, or less."]}, "run_times": {"this_property": ["r²SCAN+SOC single point with band energies, 4 runs (5 atoms, 256 k-points): from 11 s (bands at 17 k-points) to 17 s (bands at 35 k-points) on 4 vCPUs (AMD EPYC), summing to 57 s.", "BoltzTraP2, band interpolation and Boltzmann transport (5 atoms, 8 bands, 83 irreducible k-points): 10 s on 4 vCPUs (Intel Xeon).", "BoltzTraP2, band interpolation and search for valleys (5 atoms, 8 bands, 83 irreducible k-points): 17 s on 4 vCPUs (Intel Xeon).", "Together these used 5.6 vCPU-minutes."]}}